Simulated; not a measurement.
{"formula": "YIr3Ga2", "space_group": "P6/mmm", "property": "electron–phonon coupling and superconductivity", "method": {"name": "An attempt at harmonic phonons and their coupling to the electrons by linear response in r²SCAN, without spin–orbit coupling", "program": "dft", "known_error": "In our tests, several metals that have been made had an imaginary phonon in PBEsol, and of the 48 that didn't, three had one in r²SCAN."}, "values": {"electron_phonon_coupling_lambda": null, "superconducting_temperature_K": null}, "structure": {"cell": {"a": 5.535, "c": 3.852}, "sites": [["Y", "1a", 0, 0, 0], ["Ir", "3g", 0.5, 0, 0.5], ["Ga", "2c", "1/3", "2/3", 0]], "relaxed_in": "r²SCAN", "starting_structure": "a calculated one from the Alexandria database"}, "ground_state": {"method": "r²SCAN", "program": "dft", "energy_above_hull_meV_per_atom": 17, "magnetic_order": "none"}, "notes_on_the_results": {"notes": ["No value is given. In r²SCAN it has an imaginary harmonic phonon, of 4.0i meV at Γ. The crystal may distort, or be held by its atoms' own motion, or the functional may be wrong. A mode this small can also come from too few k-points. In that phonon, Y has 92% of the atoms' mean square displacement. That displacement is 100% along c. Of the mean square motion between Y and its nearest neighbours (Ir and Ga), 21% is along the bonds and the rest across them. Spin–orbit coupling is left out, which may matter with Ir."]}, "run_times": {"this_property": ["r²SCAN single point, 2 runs (6 atoms): 6 s (96 k-points) and 11 s (1,053 k-points) on 4 vCPUs (AMD EPYC).", "r²SCAN relaxation, 2 runs (6 atoms, 4 steps): 12 s (490 k-points) and 18 s (1,053 k-points) on 4 vCPUs.", "r²SCAN DFPT electron–phonon coupling with its ground state, Boltzmann resistivity and Eliashberg equations, stopped early after an imaginary phonon (6 atoms, 324 k-points, 12-point q-mesh): 44 s on 16 vCPUs (AMD EPYC).", "Together these used 15 vCPU-minutes."]}}